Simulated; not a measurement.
{"formula": "CaHfRuO6", "space_group": "P-31c", "property": "magnetic ordering temperature, exchange couplings and magnons", "method": {"name": "r²SCAN linear response, with a classical Monte Carlo", "program": "The DFT code and UppASD 6.0.2"}, "notes": ["These values belong to the calculated collinear order, which may well not be the real one, and another order would have others.", "The spins are turned slightly, with all the electrons free to relax, and the energy is mapped on E = −Σ J e·e over pairs of unit vectors, so a positive J favours parallel spins.", "The Curie–Weiss temperature is much rougher than an ordering temperature, and can have the wrong sign where couplings compete.", "A coupling's neighbours are the number of such pairs that an atom of its first site has, on average.", "The values leave out spin–orbit coupling.", "The remaining notes are on the crystal's structure and ground state.", "Without a U, r²SCAN can turn an insulating oxide or halide with moments into a metal.", "The magnetic orders were compared without spin–orbit coupling, which is strong on Ru, and can change which is lowest.", "r²SCAN can give a metal moments that are too large, or that the real one lacks, and can choose the wrong order."], "caution": "Some of these results are doubtful; see the notes after them.", "structure": {"cell": {"a": 5.278, "c": 9.804}, "sites": [["Ca", "2b", 0, 0, 0], ["Hf", "2c", "1/3", "2/3", 0.25], ["Ru", "2d", "2/3", "1/3", 0.25], ["O", "12i", 0.0222, 0.3759, 0.6407]], "relaxed_in": "r²SCAN", "starting_structure": "a calculated one from the Alexandria database"}, "values": {"curie_temperature_K": 220, "mean_field_temperature_K": 287, "curie_weiss_temperature_K": 287, "model_keeps_the_order": true, "magnon_bandwidth_meV": 101, "spin_wave_stiffness_meV_Å2": 312, "exchange_stiffness_pJ_per_m": 2.1, "mean_spins_with_what_they_induce_μB": {"Ru": 2.0}, "chief_couplings": [{"pair": "Ru–Ru", "distance_Å": 5.28, "neighbours": 6, "J_meV": 7.23}, {"pair": "Ru–Ru", "distance_Å": 5.77, "neighbours": 6, "J_meV": 5.94}, {"pair": "Ru–Ru", "distance_Å": 9.14, "neighbours": 6, "J_meV": -0.28}, {"pair": "Ru–Ru", "distance_Å": 9.44, "neighbours": 6, "J_meV": -0.24}, {"pair": "Ru–Ru", "distance_Å": 9.44, "neighbours": 6, "J_meV": -0.06}]}, "ground_state": {"method": "r²SCAN", "program": "dft", "energy_above_hull_meV_per_atom": 115, "magnetic_order": "ferromagnetic"}, "notes_on_the_results": {"notes": ["An oxide or a halide without a gap is often a false metal, whose couplings can be far from the real crystal's.", "In this calculation it is a metal.", "All of one atom's couplings add up to: Ru +74.1 meV. The model fades them out between 12 and 24 Å, and each sum is of the faded ones, though the chief couplings are given whole.", "In the model this order is stable against every small turn, so no spiral, canting or other order lies lower.", "The magnons are from linear spin-wave theory without anisotropy. Their stiffness is the geometric mean of three principal values that run from 280 to 380 meV Å². The higher magnons would be broadened by the electrons' spin flips.", "The response is on a k-mesh of 500 points, with a smearing of 0.1 eV.", "A metal's distant couplings converge slowly. In our test on 142 metals of up to 16 atoms, by the force theorem, a k-mesh 1.5 times as fine, with the couplings faded out by 36 Å, changed the mean-field temperature by a median 1%. It changed those stiffnesses and magnon speeds that we would give as values by a median 3%, and one in ten by over 14%, and it reversed the order's stability against small turns in 9 of the metals.", "The remaining notes are on the crystal's structure and ground state.", "The Ru ions lie on a symmetry axis and, by a rough count from the net moment, may have their d level partly filled. Uniform strains that split it led to no clearly lower state, but no run started from a Jahn–Teller distortion that alternates from ion to ion. So r²SCAN could have missed a gap that needs such a distortion, or an order of the orbitals or charges."]}, "run_times": {"this_property": ["r²SCAN single point (18 atoms, 75 k-points, spin-polarised, light settings): 13 s on 4 vCPUs (AMD EPYC).", "r²SCAN single point with exchange couplings (18 atoms, 500 k-points, spin-polarised): 12 min on 8 vCPUs (Intel Xeon).", "UppASD, classical Heisenberg Monte Carlo temperature scan with the model's ground state and spin waves (2 spins and 466 couplings per cell, supercells of some thousands of spins): 2.9 min on 2 vCPUs (AMD EPYC).", "Together these used 1.7 vCPU-hours."]}}